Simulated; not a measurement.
{"formula": "NiMnTi2O6", "space_group": "R3", "property": "lattice thermal conductivity", "of": {"temperature_K": 600}, "method": {"name": "the phonons' Boltzmann equation with three-phonon, four-phonon and isotope scattering but none by spins, and wave-like tunnelling between branches, on forces from r²SCAN+U", "program": "The DFT code, phono3py 4.13 and FourPhonon 1.3, with our own scripts for the force constants", "known_error": "In our test of r²SCAN near 300 K on 7 crystals with such strongly damped phonons, it was typically a factor of 1.4 from the measured value, and mostly too low. None of those was a metal or a magnet, or held hydrogen."}, "notes": ["The crystal is taken as perfectly ordered, and any mixing of its elements on one kind of site, as in a solid solution, would usually lower the conductivity, and greatly if their masses differ widely.", "The conductivity is a mean over directions, for the perfect lattice as it is at 0 K, whether or not that survives to this temperature.", "The force constants were fitted to the forces in 70 randomly displaced supercells, with Born charges found by perturbation theory with PBEsol+U, on the crystal as relaxed in that, with a U of 3.9 eV on Mn and 6.2 eV on Ni.", "The forces are those of the antiferromagnetic state that was calculated, at 0 K. Heat that the spins carry is left out, and so is their scattering of phonons. That scattering would lower the lattice's part, above all where the spins are disordered. In our test at 300 K, MnF₂, MnO and MnTe, and NiO and Fe₂O₃ with a U, came out at 0.7 to 1.4 times their measured conductivities, but Cr₂O₃ at 3.4 times.", "The strongest bonds set the cubic forces' share, which says little of a loosely held atom.", "The carriers' medians are weighted by the heat that each mode carries, and that of the free path needn't be the product of the other two. These medians follow whichever modes still carry the heat, so more scattering can raise them.", "Branches are counted from the lowest at each wavevector.", "The phonons' mesh has 1,089 wavevectors, and a listed mode's share of the heat is that of all its equivalent wavevectors together. The modes nearest Γ also stand for the longer waves that the mesh misses, so their shares, and those of the lowest frequencies, depend on the mesh.", "Tunnelling between branches is in the conductivity, and is left out of the shares of the heat and of the medians.", "An element's sites are numbered in the order in which the structure lists them.", "The heat capacity and the diffusivity too are the vibrations' alone.", "Wavevectors q are in the reciprocal axes of the conventional cell.", "The remaining notes are on the crystal's structure and ground state.", "In our tests on oxides, the gap in r²SCAN with a U missed measured ones by 0.5 eV on average, and was about as often too wide as too narrow.", "r²SCAN+U can choose the wrong magnetic order, or give one to a crystal that really has none."], "caution": "Some of these results are doubtful; see the notes after them.", "values": {"conductivity_W_per_m_K": 4.5, "conductivity_by_axis_W_per_m_K": {"a": 4.7, "b": 4.7, "c": 4.2}, "isotopically_pure_conductivity_W_per_m_K": 4.5, "conductivity_in_100_nm_grains_W_per_m_K": 3.5, "conductivity_by_axis_within_one_100_nm_grain_W_per_m_K": {"a": 3.6, "b": 3.6, "c": 3.1}, "frequency_below_which_heat_is_carried_in_100_nm_grains_cm-1": {"50%": 96, "90%": 247}, "percent_of_heat_by_the_lowest_three_branches_in_100_nm_grains": 78, "lattice_thermal_diffusivity_mm2_per_s": 1.2, "isochoric_heat_capacity_MJ_per_m3_K": 3.65, "heat_carriers": {"median_free_path_nm": 23, "median_speed_km_per_s": 3.9, "median_lifetime_ps": 4.6, "percent_of_heat_capacity_that_carries_half_the_heat": 0.42}, "frequency_below_which_heat_is_carried_cm-1": {"50%": 77, "90%": 217}, "percent_of_heat_by_frequency_cm-1": {"0 to 50": 19, "50 to 100": 47, "100 to 150": 18, "150 to 200": 5, "200 to 250": 5, "250 to 300": 2, "300 to 350": 1, "over 350": 4}, "percent_of_heat_by_branch": {"1": 22, "2": 31, "3": 31, "4": 1, "5": 2, "6": 2, "7 to 30": 12}, "modes_that_carry_the_most_heat": [{"branch": 3, "at": "q = (1/11, 0, 0)", "equivalent_wavevectors": 6, "frequency_cm-1": 57, "speed_km_per_s": 8.2, "lifetime_ps": 16, "percent_of_heat": 10.2}, {"branch": 3, "at": "q = (0, 0, 1/3)", "equivalent_wavevectors": 2, "frequency_cm-1": 58, "speed_km_per_s": 7.2, "lifetime_ps": 20, "percent_of_heat": 4.5}, {"branch": 2, "at": "q = (1/11, 0, 1/3)", "equivalent_wavevectors": 6, "frequency_cm-1": 45, "speed_km_per_s": 4.2, "lifetime_ps": 26, "percent_of_heat": 4.4}, {"branch": 1, "at": "q = (0, 1/11, 1/3)", "equivalent_wavevectors": 6, "frequency_cm-1": 43, "speed_km_per_s": 4.3, "lifetime_ps": 18, "percent_of_heat": 3.1}, {"branch": 1, "at": "q = (1/11, 0, 0)", "equivalent_wavevectors": 6, "frequency_cm-1": 26, "speed_km_per_s": 3.8, "lifetime_ps": 22, "percent_of_heat": 3.1}, {"branch": 2, "at": "q = (1/11, 0, 0)", "equivalent_wavevectors": 6, "frequency_cm-1": 29, "speed_km_per_s": 4.3, "lifetime_ps": 16, "percent_of_heat": 2.9}, {"branch": 3, "at": "q = (1/11, 0, 1/3)", "equivalent_wavevectors": 6, "frequency_cm-1": 79, "speed_km_per_s": 7.4, "lifetime_ps": 5.0, "percent_of_heat": 2.6}, {"branch": 2, "at": "q = (0, 1/11, 1/3)", "equivalent_wavevectors": 6, "frequency_cm-1": 45, "speed_km_per_s": 4.2, "lifetime_ps": 14, "percent_of_heat": 2.4}], "heat_capacity_weighted_anharmonic_linewidth_percent_of_frequency": 5.2, "cubic_forces_at_classical_thermal_displacements_percent_of_harmonic": 21, "four_phonon_percent_of_heat_carrying_phonons_scattering": 10, "tunnelling_percent_of_conductivity": 18}, "structure": {"cell": {"a": 5.096, "c": 14.015}, "sites": [["Ni", "3a", 0, 0, 0], ["Mn", "3a", 0, 0, 0.2896], ["Ti", "3a", 0, 0, 0.5016], ["Ti", "3a", 0, 0, 0.7933], ["O", "9b", 0.0132, 0.3169, 0.4046], ["O", "9b", 0.0505, 0.6993, 0.562]], "relaxed_in": "r²SCAN+U (U = 2.4 eV on Ni, 1.7 eV on Mn and 1.4 eV on Ti)", "starting_structure": "a calculated one from the Alexandria database"}, "ground_state": {"method": "r²SCAN+U", "program": "dft", "energy_above_hull_meV_per_atom": 4, "magnetic_order": "antiferromagnetic"}, "notes_on_the_results": {"notes": ["The conductivity would be 9% higher without four-phonon scattering, and unchanged in the relaxation-time approximation.", "Our own correction for the longest sound waves, which phono3py's mesh samples poorly, gives 13% of the conductivity.", "The grains' walls are taken to scatter every phonon. The conductivity in grains includes 0.81 W/(m K) of tunnelling, which was calculated again with the walls' scattering added to the modes' widths. The values by axis within one grain include tunnelling.", "Tunnelling isn't calculated again for the mean values without four-phonon scattering and with one isotope of each element, but is held at 0.81 W/(m K).", "By the fitted force constants, the lowest optical mode at Γ is 172 cm⁻¹, moving the atoms mostly along c, with 57% of its kinetic energy on Mn, 28% on Ni and 12% on Ti; and the lowest mode of the waves that double the cell, at q = (0, 0, 3/2), is 120 cm⁻¹, moving the atoms mostly perpendicular to c, with 48% of its kinetic energy on Ti (28% on Ti1 and 19% on Ti2), 29% on O (18% on O2 and 10% on O1) and 24% on Mn. A mode can be low because its atoms are heavy, so these shares needn't show which atom is held most loosely.", "At 600 K its phonons are strongly damped. Heat then also shifts their frequencies, which is left out, and can change the value by a third or more.", "A separate calculation of its harmonic spectrum, by frozen waves, found no imaginary mode at its own wavevectors."]}, "run_times": {"this_property": ["Drawing of randomly displaced supercells: 2 s on 4 vCPUs (AMD EPYC).", "r²SCAN+U single point, 74 runs (spin-polarised): from 21 s (100 atoms, 4 k-points) to 2.0 min (100 atoms, 2×2×2 k-mesh) on 16 vCPUs, summing to 60 min.", "PBEsol+U single point (20 atoms, 49 k-points, spin-polarised): 16 s on 4 vCPUs (Intel Xeon).", "PBEsol+U single point (20 atoms, 242 k-points, spin-polarised): 15 s on 16 vCPUs (Intel Xeon).", "PBEsol+U relaxation (20 atoms, 49 k-points, spin-polarised, 6 steps): 14 s on 16 vCPUs (Intel Xeon).", "PBEsol+U single point with band energies, 3 runs (20 atoms, 242 k-points, spin-polarised): from 14 s (bands at 48 k-points) to 27 s (bands at 37 k-points) on 16 vCPUs, summing to 67 s.", "PBEsol+U DFPT permittivity and Born charges with their ground state (20 atoms, 81 k-points, further k-points of its own for the field's response, spin-polarised): 46 s on 16 vCPUs (Intel Xeon).", "phono3py and FourPhonon, phonon Boltzmann transport with three-phonon scattering and randomly sampled four-phonon processes, after a fit of force constants to given forces (10 atoms, 1,089 three-phonon q-points): 3.1 min on 16 vCPUs (AMD EPYC).", "Together these used 18 vCPU-hours."]}}